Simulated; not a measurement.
{"formula": "Sr2RhSbO6", "space_group": "P2_1/c", "property": "point defect", "of": {"defect": "Rh on Sr's site"}, "method": {"name": "DD-RSH-CAM supercell at one k-point, with the atoms held where r²SCAN left them after a search in PBEsol, and corrected for its size", "program": "VASP 6.6.1, with our DFT code for the band gap and the permittivities, and pydefect 0.10.1 for the correction"}, "notes": ["Charges from +3 to −1 were calculated, in a supercell of 80 atoms whose images lie 11.2 Å apart. There, at one mean-value k-point, away from Γ, VASP relaxed 17 defect structures with PBEsol, and then, with r²SCAN, the best at each charge that the defect held. A relaxation stops, often at its first step in the second functional, once it is predicted to gain under 4 meV more in the first or 8 meV in the second, and that gain is counted. One that runs out of steps may have up to 50 meV left. The size correction (after Kumagai and Oba) uses a static permittivity of 14.4 to 15.7 by axis."], "caution": "Some of these results are doubtful; see the notes after them.", "values": {"stable_charges": null, "transition_levels": null}, "structure": {"cell": {"a": 5.649, "b": 5.61, "c": 9.743, "beta": 125.35}, "sites": [["Sr", "4e", 0.2438, 0.0292, 0.7491], ["Rh", "2a", 0, 0, 0], ["Sb", "2d", 0.5, 0, 0.5], ["O", "4e", 0.1867, 0.2125, 0.464], ["O", "4e", 0.253, 0.7211, 0.464], ["O", "4e", 0.3238, 0.0086, 0.255]], "relaxed_in": "r²SCAN", "starting_structure": "a calculated one from the Alexandria database"}, "ground_state": {"method": "r²SCAN", "program": "our DFT code", "energy_above_hull_meV_per_atom": 19, "magnetic_order": "none"}, "notes_on_the_results": {"notes": ["VASP then ran DD-RSH-CAM on four of the defect's structures and on the perfect cell, with the atoms held. Those are the states that were stable in r²SCAN or might become so, with any other spin that lay lowest in PBEsol but that neither of the two could hold, and the hybrid hasn't tested any other charge. The valence-band top is the perfect cell's highest level, moved by r²SCAN's step from its k-point to the true top, and the gap of 3.0 eV is DD-RSH-CAM's by our DFT code. These values leave out spin–orbit coupling, which narrows the ground state's gap by 0.04 eV. DD-RSH-CAM's share of exact exchange falls from 100% at short range to 16% at long range, which is the inverse of the crystal's electronic permittivity, and is half way between at 0.3 Å. Where a band edge is made of d levels whose shell isn't full, DD-RSH-CAM's gap can be far too wide: by 1 to 3 eV in the monoxides from MnO to NiO (Liu et al., 2020, J. Phys.: Condens. Matter 32, 015502). In our tests it is 0.7 eV too wide in TiO₂, whose shell is empty, and in LiCoO₂, whose cobalt has no moment, it is 6.5 eV where HSE06 gives 4.2.", "Its levels in DD-RSH-CAM aren't settled, since not every run finished soundly.", "Counting from the valence-band top, the study from r²SCAN's energies, in HSE06's gap of 2.0 eV, has (+1/0) at 1.33 eV. That puts (+1/0) 0.70 eV below HSE06's conduction-band bottom.", "These further numbers aren't settled. By DD-RSH-CAM's own states, at +1 and 0, (+1/0) lies 1.31 eV below the conduction-band bottom.", "The remaining notes are on the crystal's structure and ground state.", "In our tests on compounds of Rh, Ir, Pd, Pt or Au with oxygen or a halogen, so narrow a gap in r²SCAN was typically 45 to 65% narrower than HSE06's, which may itself be too wide."], "on_the_method": {"known_error": "This sort of defect wasn't checked systematically, but donors' levels deeper than 0.1 eV were 0.4 eV from measured ones on average, and anion vacancies' 0.2 eV."}}, "run_times": {"this_property": ["Our DFT code, r²SCAN DFPT permittivity and Born charges with their ground state (20 atoms, 96 k-points, further k-points of its own for the field's response): 43 s on 16 vCPUs (AMD EPYC).", "Our DFT code, RPA@r²SCAN dielectric matrix at one q-point with its ground state (20 atoms, 2 k-points, 1,050 empty bands, 150 eV screening cutoff): 29 s on 16 vCPUs (Intel Xeon).", "Our DFT code, DD-RSH-CAM single point (20 atoms, 75 k-points): 2.9 min on 16 vCPUs (Intel Xeon).", "Our DFT code, DD-RSH-CAM's screened stand-in single point with band energies (20 atoms, 75 k-points, bands at 1 k-point): 4.2 min on 16 vCPUs (Intel Xeon).", "Our DFT code, r²SCAN single point (20 atoms, 36 k-points): 11 s on 4 vCPUs (Intel Xeon).", "Our DFT code, HSE06 single point with band energies (20 atoms, 75 k-points, bands at 1 k-point): 3.1 min on 16 vCPUs (Intel Xeon).", "Our DFT code, r²SCAN single point with band energies (20 atoms, 80 k-points, bands at 4 k-points): 16 s on 4 vCPUs (Intel Xeon).", "Our DFT code, r²SCAN DFPT Γ-point phonons, permittivity and Born charges with their ground state (20 atoms, 96 k-points, further k-points of its own for the field's response): 2.6 min on 16 vCPUs (Intel Xeon).", "pydefect, finite-size charge corrections, 21 runs: 2 to 3 s each on 4 vCPUs, summing to 51 s.", "Its runs, timed or not, include those on the perfect crystal, and the semilocal search for the defect's structures."]}}